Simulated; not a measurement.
{"material": "A free film of monoclinic (P2₁/c) HfO2 with (-111) faces, 6 layers of cations thick, at its crystal's own lattice, with 2 × (H2O taken up) on each face of the cell, doped with 1 × (1 La for Hf and 1 interstitial H) in the cell", "series": ["A free film of monoclinic (P2₁/c) HfO2 with (-111) faces, 6 layers of cations thick, at its crystal's own lattice, with both faces ended alike, doped with 1 × (1 La for Hf and 1 interstitial H) in the cell. What changes is the ending.", "A free film of monoclinic (P2₁/c) HfO2 with (-111) faces, 6 layers of cations thick, at its crystal's own lattice, with 2 × (H2O taken up) on each face of the cell, doped with 1 × (a dopant's neutral group) in the cell. What changes is the dopant.", "A free film of a compound in the phase monoclinic (P2₁/c) with (-111) faces, 6 layers of cations thick, at its crystal's own lattice, with 2 × (H2O taken up) on each face of the cell, doped with 1 × (1 La for the host's cation and 1 interstitial H) in the cell. What changes is the compound.", "A free film of HfO2, 6 layers of cations thick, with 4 in each, at its crystal's own lattice, with 2 × (H2O taken up) on each face of the cell, doped with 1 × (1 La for Hf and 1 interstitial H) in the cell. What changes is the phase and its face."], "method": "Plane-wave PAW DFT in VASP 6.6.1, with static nuclei and a 600 eV cutoff, on a neutral periodic film of Hf23LaO52H9 with 14 Å of vacuum and a dipole correction. It was cut from the crystal's r²SCAN+rVV10 structure (indexed on a cell of 5.087, 5.183 and 5.249 Å at 90.0°, 99.3° and 90.0°), with a face of 6.693 × 7.262 Å at 63.7°. Energies are on a 1×2 k-mesh that is shifted off Γ. Levels are on a 2×2 one with Γ, which can miss a band's edge, and so are HSE06's energies, as differences from r²SCAN+rVV10's. One-shot HSE06 is HSE06's energy and levels on r²SCAN+rVV10's orbitals, without self-consistency. There is no vibrational energy, substrate or electrode. The cell has 24 cation sites, 4 in each layer, so the dopants aren't dilute. At each depth the learned potential PET-MAD, with an electrostatic term of ours, searched their sites and surroundings, from the undoped film's r²SCAN+rVV10 structure. The dopants stay in the named layers of cations, or for an anion beside them, and anything that only balances their charge may lie about a layer further. The middle is only 2 layers under a face's, so it isn't the bulk. It is both central layers, which dopants may share, so the sign of the vacuum's step there can depend on which the search took. The faces' water and hydroxyls start as in the undoped film. Their protons may move, and their O may be replaced or taken, but they weren't otherwise searched again. A vacancy is the undoped film's site that ends empty, so one at an adsorbed water's or hydroxyl's place means that this has filled the vacancy in the lattice. r²SCAN+rVV10 relaxed the lowest few, with every atom free and steps from PET-MAD, and the other functionals' values are single points on the lowest that keeps the phase, or failing that the lowest. For the solution energy the undoped film takes up 1 cation of hexagonal La2O3 and 0.5 H2O and gives off 1 cation of monoclinic HfO2, with molecules as free ones at 0 K. By our own mark, a doped film keeps its phase if the bonds of the half of its cations that lie furthest from the dopants are, as vectors, within 0.16 Å of the undoped film's on average.", "known_errors": ["r²SCAN+rVV10's segregation energies, against 4 estimated from annealed surfaces (Y in ZrO2 and Al2O3, Ca in MgO and Mg in Al2O3): 143% off on average (our mark is 50%), and 3 are too large in size; 4 of 4 have the right sign. This missed our marks. Their trends across dopants, and the solution energies, are unchecked.", "The crystals' ionisation energies in HSE06, one-shot or self-consistent, against 9 from photoemission on oxides and GaN: 7% off on average (our mark is 10%), and 3 are too large in size; the changes between them are 71% off (mark 50%), and 24 of 27 go the right way. This missed our marks.", "A search with twice the effort, from another seed, found a lower form, by over 0.05 eV a cell, in 3 of 35 of the dopants' depths that keep their phase. The largest gain was 1.05 eV a cell, or 70% of their mean solution energy.", "With hydrogen on the faces, the levels depend on which of several nearly tied arrangements is lowest. In 33 of our first 94 watered films with several forms, those within 0.1 eV of each other differed by over 0.5 eV in the vacuum's step, and by up to 1.9 eV, or 30% of an ionisation energy.", "In PBEsol, Quantum ESPRESSO's energies for each area differ from VASP's by 1.1% on average, in 82 of our bare films.", "On average over the 348 of our bare HfO2 films that had both, one-shot HSE06 differs from self-consistent HSE06 by 0.3% in the energy for each area, +0.05 eV (+0.6%) in the ionisation energy and +0.13 eV (+2.5%) in the gap.", "Another code, our DFT code, with its own PAW files, puts the polar, antipolar and tetragonal crystals' r²SCAN+rVV10 energies over the monoclinic's within 2.1 meV per cation of VASP's, and within 3.5%.", "A dopant's own empty level may be further off. One-shot gaps are wider than self-consistent ones by 10% in TiO2, 32% in CeO2, and within 5% of them in our other compounds that had both.", "A doped film often has several nearly tied forms, and which is lowest can change the vacuum's step by 1 eV, or as much as its whole size."], "thickness_at_the_crystal's_density_nm": 1.88, "segregation_energy_eV_per_La": {"about": "The film's energy with the dopants there, over that with them in its middle.", "in the top layer": {"r²SCAN+rVV10": -1.696, "r²SCAN": -1.746, "PBEsol": -1.544, "LDA": -1.509, "one-shot HSE06": -1.757, "methods_agree_on_the_sign": "yes"}, "in the second layer": {"r²SCAN+rVV10": -0.011, "r²SCAN": -0.046, "PBEsol": -0.102, "LDA": -0.156, "one-shot HSE06": -0.113, "methods_agree_on_the_sign": "too close to tell"}}, "about_the_edges": "Against the vacuum beside each face. The film's own edges are its last filled and first empty levels, wherever in the film they lie.", "the_undoped_film's_own_edges_eV": {"r²SCAN+rVV10": {"top": {"ionisation_energy": 6.5, "electron_affinity": 1.89}, "bottom": {"ionisation_energy": 6.51, "electron_affinity": 1.89}, "gap": 4.61}, "one-shot HSE06": {"top": {"ionisation_energy": 7.24, "electron_affinity": 1.43}, "bottom": {"ionisation_energy": 7.24, "electron_affinity": 1.43}, "gap": 5.81}}, "about_the_sites": "Coordinations are Hoppe's effective ones, with their weighted bond lengths, and charges are Bader's.", "with_the_dopants": {"in the top layer": {"search": "PET-MAD relaxed 1014 starts, of which 0 left the phase, and r²SCAN+rVV10 relaxed 3. Of PET-MAD's starts, 3 came from the forms that like dopants or hosts take. The others ended +0.00 and +0.00 eV from this one.", "r²SCAN+rVV10_change_in_the_bonds_far_from_them_A": 0.0, "that_change_in_each_layer_from_the_top_A": [0.38, 0.07, 0.02, 0.01, 0.0, 0.0], "solution_energy_eV_per_La": {"r²SCAN+rVV10": -0.718, "r²SCAN": -0.658, "PBEsol": -0.643, "LDA": -0.855, "one-shot HSE06": -0.592, "methods_agree_on_the_sign": "yes"}, "change_from_the_undoped_film_in_the_top's_vacuum_over_the_bottom's_eV": {"r²SCAN+rVV10": -0.2, "r²SCAN": -0.2, "PBEsol": -0.18, "LDA": -0.18}, "the_film's_own_edges_eV": {"r²SCAN+rVV10": {"top": {"ionisation_energy": 6.34, "electron_affinity": 1.72}, "bottom": {"ionisation_energy": 6.54, "electron_affinity": 1.92}, "gap": 4.62}, "one-shot HSE06": {"top": {"ionisation_energy": 7.07, "electron_affinity": 1.25}, "bottom": {"ionisation_energy": 7.27, "electron_affinity": 1.45}, "gap": 5.82}}, "r²SCAN+rVV10_sites": [{"what": "La", "depth_under_the_top_layer_A": -0.78, "coordination": 5.8, "bond_A": 2.433, "bader_charge_e": 2.21}, {"what": "H", "depth_under_the_top_layer_A": 1.44, "distances_to_those_before_A": [2.54]}]}, "in the second layer": {"search": "PET-MAD relaxed 860 starts, of which 0 left the phase, and r²SCAN+rVV10 relaxed 3. Of PET-MAD's starts, 2 came from the forms that like dopants or hosts take. The others ended +0.03 and +0.12 eV from this one.", "r²SCAN+rVV10_change_in_the_bonds_far_from_them_A": 0.01, "that_change_in_each_layer_from_the_top_A": [0.13, 0.2, 0.05, 0.02, 0.01, 0.01], "solution_energy_eV_per_La": {"r²SCAN+rVV10": 0.968, "r²SCAN": 1.042, "PBEsol": 0.8, "LDA": 0.498, "one-shot HSE06": 1.052, "methods_agree_on_the_sign": "yes"}, "change_from_the_undoped_film_in_the_top's_vacuum_over_the_bottom's_eV": {"r²SCAN+rVV10": -0.25, "r²SCAN": -0.25, "PBEsol": -0.25, "LDA": -0.25}, "the_film's_own_edges_eV": {"r²SCAN+rVV10": {"top": {"ionisation_energy": 6.31, "electron_affinity": 1.69}, "bottom": {"ionisation_energy": 6.56, "electron_affinity": 1.94}, "gap": 4.62}, "one-shot HSE06": {"top": {"ionisation_energy": 7.05, "electron_affinity": 1.23}, "bottom": {"ionisation_energy": 7.3, "electron_affinity": 1.48}, "gap": 5.82}}, "r²SCAN+rVV10_sites": [{"what": "La", "depth_under_the_top_layer_A": 2.94, "coordination": 6.8, "bond_A": 2.345, "bader_charge_e": 2.15}, {"what": "H", "depth_under_the_top_layer_A": 1.69, "distances_to_those_before_A": [3.21]}]}, "in the middle": {"search": "PET-MAD relaxed 622 starts, of which 0 left the phase, and r²SCAN+rVV10 relaxed 5. Of PET-MAD's starts, 4 came from the forms that like dopants or hosts take. The others ended +0.00, +0.02, +0.02 and +0.06 eV from this one.", "r²SCAN+rVV10_change_in_the_bonds_far_from_them_A": 0.04, "that_change_in_each_layer_from_the_top_A": [0.02, 0.03, 0.07, 0.26, 0.14, 0.07], "solution_energy_eV_per_La": {"r²SCAN+rVV10": 0.978, "r²SCAN": 1.088, "PBEsol": 0.901, "LDA": 0.654, "one-shot HSE06": 1.165, "methods_agree_on_the_sign": "yes"}, "change_from_the_undoped_film_in_the_top's_vacuum_over_the_bottom's_eV": {"r²SCAN+rVV10": 0.66, "r²SCAN": 0.67, "PBEsol": 0.61, "LDA": 0.61}, "the_film's_own_edges_eV": {"r²SCAN+rVV10": {"top": {"ionisation_energy": 6.59, "electron_affinity": 2.43}, "bottom": {"ionisation_energy": 5.93, "electron_affinity": 1.77}, "gap": 4.15}, "one-shot HSE06": {"top": {"ionisation_energy": 7.33, "electron_affinity": 1.96}, "bottom": {"ionisation_energy": 6.67, "electron_affinity": 1.3}, "gap": 5.37}}, "r²SCAN+rVV10_sites": [{"what": "La", "depth_under_the_top_layer_A": 9.61, "coordination": 6.6, "bond_A": 2.357, "bader_charge_e": 2.14}, {"what": "H", "depth_under_the_top_layer_A": 11.34, "distances_to_those_before_A": [3.81]}]}}, "r²SCAN+rVV10_structure_with_the_dopants_in_the_top_layer": {"cell_A": [[6.693, 0.0, 0.0], [3.221, 6.509, 0.0], [0.0, 0.0, 35.4]], "fractional_positions": {"H": "0.8396 0.5150 0.8018; 0.2430 0.3340 0.7867; 0.6060 0.6595 0.7863; 0.3919 0.9967 0.7639; 0.9285 0.1694 0.6805; 0.0153 0.5182 0.2201; 0.4925 0.1735 0.2038; 0.7475 0.0211 0.2025; 0.1863 0.1124 0.1982", "O": "0.6904 0.5272 0.7998; 0.2009 0.2535 0.7698; 0.4694 0.8555 0.7534; 0.8872 0.9195 0.7435; 0.3443 0.5153 0.7420; 0.8402 0.5262 0.7225; 0.0911 0.1218 0.7111; 0.5098 0.1527 0.6980; 0.0662 0.6770 0.6870; 0.4497 0.7689 0.6813; 0.8082 0.2293 0.6601; 0.1680 0.3333 0.6504; 0.7237 0.8603 0.6455; 0.4087 0.5030 0.6293; 0.1344 0.8851 0.6218; 0.8155 0.5316 0.6066; 0.3765 0.0542 0.6016; 0.7363 0.1698 0.5915; 0.1096 0.5884 0.5710; 0.4701 0.7066 0.5612; 0.0303 0.2313 0.5551; 0.7111 0.8782 0.5421; 0.4345 0.2545 0.5314; 0.1162 0.9017 0.5184; 0.6765 0.4251 0.5123; 0.0339 0.5473 0.5015; 0.4152 0.9536 0.4831; 0.7721 0.0760 0.4725; 0.3330 0.5995 0.4664; 0.0145 0.2467 0.4537; 0.7378 0.6229 0.4419; 0.4203 0.2699 0.4289; 0.9793 0.7944 0.4236; 0.3370 0.9157 0.4135; 0.7174 0.3250 0.3936; 0.0753 0.4454 0.3835; 0.6348 0.9685 0.3779; 0.3186 0.6147 0.3640; 0.0415 0.9918 0.3546; 0.7216 0.6400 0.3400; 0.2798 0.1653 0.3345; 0.6494 0.2713 0.3236; 0.0159 0.6975 0.3056; 0.3776 0.8215 0.2964; 0.9355 0.3448 0.2882; 0.6142 0.9834 0.2706; 0.3429 0.3662 0.2678; 0.0341 0.9998 0.2528; 0.5732 0.5429 0.2481; 0.9592 0.6510 0.2326; 0.2525 0.1797 0.2136; 0.6472 0.1658 0.2051", "La": "0.7264 0.2847 0.7433", "Hf": "0.2140 0.8120 0.7221; 0.1785 0.3666 0.7135; 0.7127 0.8233 0.7064; 0.5306 0.1946 0.6376; 0.0547 0.6422 0.6277; 0.4882 0.7441 0.6240; 0.0170 0.1950 0.6142; 0.8310 0.5686 0.5462; 0.3587 0.0129 0.5392; 0.7878 0.1187 0.5348; 0.3146 0.5656 0.5268; 0.1338 0.9359 0.4580; 0.6601 0.3830 0.4501; 0.0930 0.4858 0.4453; 0.6170 0.9343 0.4383; 0.4391 0.3045 0.3683; 0.9621 0.7525 0.3621; 0.3941 0.8580 0.3571; 0.9210 0.3022 0.3488; 0.7315 0.6782 0.2800; 0.2566 0.1270 0.2715; 0.6987 0.2310 0.2662; 0.2227 0.6785 0.2637"}}, "run_times": ["a crystal's r²SCAN+rVV10 relaxation in VASP, with steps from PET-MAD (12 atoms): 473 s on 16 vCPUs (AMD EPYC).", "a search of the faces with the learned potential PET-MAD, 4 runs (72 to 84 atoms): 205 to 496 s each on 16 vCPUs (AMD EPYC).", "a film's r²SCAN+rVV10 relaxation in VASP, with steps from PET-MAD, 20 runs (72 to 85 atoms): 842 to 4,805 s each on 16 vCPUs (AMD EPYC, Intel Xeon).", "a search of the dopants' sites with the learned potential PET-MAD, 16 runs (85 atoms): 248 to 612 s each on 32 vCPUs (AMD EPYC, Intel Xeon).", "a search of the dopants' sites with the learned potential PET-MAD, 3 runs (85 atoms): 112 to 127 s each on 8 vCPUs (AMD EPYC).", "a film's single points in VASP, in r²SCAN+rVV10, r²SCAN, PBEsol and the LDA, with Bader's charges by critic2, 4 runs (84 to 85 atoms): 1,883 to 2,384 s each on 16 vCPUs (AMD EPYC, Intel Xeon).", "a film's one-shot HSE06 single point in VASP, after one in r²SCAN+rVV10, 4 runs (84 to 85 atoms): 1,534 to 1,810 s each on 32 vCPUs (AMD EPYC, Intel Xeon).", "a crystal's single points in VASP, in r²SCAN+rVV10, r²SCAN, PBEsol and the LDA, with Bader's charges by critic2, 2 runs (5 to 12 atoms): 186 to 213 s each on 8 vCPUs (AMD EPYC).", "a crystal's one-shot HSE06 single point in VASP, after one in r²SCAN+rVV10, 3 runs (5 to 12 atoms): 135 to 283 s each on 8 vCPUs (AMD EPYC).", "a crystal's r²SCAN+rVV10 relaxation in VASP, with steps from PET-MAD (5 atoms): 461 s on 8 vCPUs (AMD EPYC).", "a crystal's single points in VASP, in r²SCAN+rVV10, r²SCAN, PBEsol and the LDA, with Bader's charges by critic2 (12 atoms): 176 s on 16 vCPUs (AMD EPYC).", "a molecule's r²SCAN+rVV10 relaxation in VASP, and its single points in the other functionals (3 atoms): 457 s on 16 vCPUs (AMD EPYC)."]}